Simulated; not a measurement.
{"formula": "LaCoIn5", "space_group": "P4/mmm", "property": "surface energy and work function", "of": {"face": "(1 0 1)", "terminations": ["In, with In at 0.49 Å and CoIn at 1.24 Å beneath it as cut", "La, with In at 0.75 Å beneath it as cut"]}, "method": {"name": "r²SCAN on a slab", "program": "dft", "known_error": "In our r²SCAN tests on four faces of Fe and Ni, work functions were 0.25 to 1.0 eV too low, and Fe's mean surface energy matched measurement; other magnets' are untested."}, "notes": ["The slab was started in the crystal's magnetic order, and no other was tried at the face.", "The surface stress is rough: in our test on one face of a metal, it went from 0.8 to 1.9 N/m with the mesh and the thickness.", "The moments are sizes, for each element's outermost atoms, however deep those lie. Each is within a sphere whose radius is about 0.4 of its atom's shortest bond, so a change in that bond at the face changes the value by that alone.", "The cut breaks 16.9 In–In (2.87 to 3.33 Å), 14.4 La–In (3.28 to 3.33 Å) and 4.8 Co–In (2.73 Å) bonds per nm², for the two new faces together.", "The slab's two sides differ, so its energy and stress are their means, and any pair of numbers is in the order of the terminations.", "The slab is bare and stoichiometric. A learned potential (PET-OMat) chose its cut and starting positions, from which r²SCAN relaxed it, with its middle held. A reconstruction may have been missed, and no other thickness was tried.", "The remaining notes are on the crystal's structure and ground state.", "r²SCAN puts the magnetic metals Cr, Fe and Co too low in energy beside many of their compounds, so one that has been made can seem unstable, most of all where that element is among its competing phases."], "caution": "Some of these results are doubtful; see the notes after them.", "values": {"mean_surface_energy_J_per_m2": 0.98, "work_function_eV": [4.11, 2.7], "mean_tensile_surface_stress_averaged_over_directions_N_per_m": 1.3, "outer_atoms_move_out_from_slab_middle_A": [{"In": 0.01}, {"La": -0.03}], "moment_within_spheres_of_topmost_atoms_μB": [{"Co": 1.11}, {"Co": 1.46}], "their_moment_within_spheres_in_the_crystal_μB": [{"Co": 0.89}, {"Co": 0.89}]}, "structure": {"cell": {"a": 4.644, "c": 7.643}, "sites": [["La", "1a", 0, 0, 0], ["Co", "1b", 0, 0, 0.5], ["In", "1c", 0.5, 0.5, 0], ["In", "4i", 0, 0.5, 0.3124]], "relaxed_in": "r²SCAN", "starting_structure": "a calculated one from the Materials Project", "slab": {"atoms": 42, "thickness_A": 11.9, "surface_cell": {"a": 8.94, "b": 9.29, "gamma": 90.0}}}, "ground_state": {"method": "r²SCAN", "program": "dft", "energy_above_hull_meV_per_atom": 16, "magnetic_order": "antiferromagnetic"}, "notes_on_the_results": {"notes": ["Another cut of this face, which the learned potential puts about as low or lower, wasn't calculated to the end or failed a check.", "The remaining notes are on the crystal's structure and ground state.", "Only some starts reach its moments, and DFT often gives such a metal moments that the real one lacks, so this one's may not be real."]}, "run_times": {"this_property": ["The learned potential PET-OMat, first guess at the structure, which DFT may not use (14 atoms): 10 s on 4 vCPUs (AMD EPYC).", "The learned potential PET-OMat, screening and relaxations of candidate slabs, 4 runs (at most 96 atoms): from 33 s (1 face) to 3.0 min (12 faces) on 16 vCPUs, summing to 4.9 min.", "r²SCAN relaxation in a fixed cell, 5 runs (spin-polarised, cell with vacuum): from 76 s (28 atoms, 36 k-points, 5 steps) to 4.6 min (42 atoms, 20 k-points, 7 steps) on 16 vCPUs (AMD EPYC), summing to 15 min.", "r²SCAN single point, 8 runs (spin-polarised): from 28 s (14 atoms, 9×9×9 k-mesh) to 3.9 min (42 atoms, 49 k-points, cell with vacuum) on 16 vCPUs (AMD EPYC), summing to 18 min.", "Together these used 10 vCPU-hours.", "These runs were for 5 cuts of its faces together."]}}